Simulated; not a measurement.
{"formula": "Nb5S4", "space_group": "I4/m", "property": "electron–phonon coupling and superconductivity", "method": {"name": "Harmonic phonons and their coupling to the electrons by linear response in r²SCAN, without spin–orbit coupling, and then the isotropic Eliashberg equations, with an assumed μ* of 0.13, the conventional value (arXiv:cond-mat/9604124), which we take at the phonons' root mean square energy", "program": "dft", "known_error": "In our tests on 39 superconductors it gave 0.3 to 5.5 times the measured transition temperature, and typically 1.3 times, on 20 its λ was typically 1.5 times the value inferred from experiment, and a few metals that hardly superconduct, or don't, got transitions of up to 12 K."}, "notes": ["The mesh of phonons stands for a supercell 17 Å wide. The electrons' smearing of 0.4 eV, with which the phonons were calculated, can hide a weak charge-density wave. For the sums over the Fermi surface, the phonons and their coupling were interpolated onto a much denser mesh.", "Our own script gets the gap at 0 K, which is Δ and not 2Δ, from the isotropic transition by Mitrović's fit, the coherence length from that gap, and the penetration depth from λ and the plasma energy, as means over directions for a crystal without defects."], "structure": {"cell": {"a": 9.664, "c": 3.332}, "sites": [["Nb", "2a", 0, 0, 0], ["Nb", "8h", 0.2981, 0.3746, 0], ["S", "8h", 0.0608, 0.2735, 0]], "relaxed_in": "r²SCAN", "starting_structure": "a calculated one from the Alexandria database"}, "values": {"electron_phonon_coupling_lambda": 0.77, "lambda_by_the_element_that_moves": {"Nb": 0.56, "S": 0.21}, "three_lowest_branches_share_of_lambda_percent": 34, "most_strongly_coupled_share_of_the_zone_that_gives_half_of_lambda_percent": 36, "superconducting_temperature_K": 6.7, "superconducting_temperature_at_other_mu_star_K": {"0.10": 8.7, "0.16": 4.9}, "superconducting_temperature_anisotropic_K": 7.5, "superconducting_temperature_by_mcmillans_formula_K": 7.2, "superconducting_temperature_by_allen_and_dynes_formula_K": 7.5, "superconducting_gap_meV": 1.1, "gap_spread_percent": 71, "london_penetration_depth_nm": 86, "coherence_length_nm": 40, "sommerfeld_coefficient_with_phonon_enhancement_mJ_per_K2_per_mol_of_formula_units": 18, "states_of_both_spins_at_fermi_level_per_eV_per_atom": 0.49, "plasma_energy_eV": 3.1, "root_mean_square_fermi_speed_1e6_m_per_s": 0.36, "coupling_weighted_logarithmic_mean_phonon_energy_meV": 18, "coupling_weighted_root_mean_square_phonon_energy_meV": 23, "lambda_times_mean_square_phonon_energy_meV2": 400, "phonon_energy_below_which_half_of_lambda_lies_meV": 19, "highest_phonon_energy_meV": 45}, "ground_state": {"method": "r²SCAN", "program": "dft", "energy_above_hull_meV_per_atom": 12, "magnetic_order": "none"}, "notes_on_the_results": {"notes": ["The anisotropic transition temperature is from equations that let the gap vary over the Fermi surface, and follow the density of states away from the Fermi level. At a quarter of that temperature, the middle 90% of the states at the Fermi level have gaps of 0.79 to 1.56 meV, a spread of 71% of their mean.", "With an eighth of the points on the mesh for the Fermi surface, λ comes out within 1%, and the transition within 0.1 K. The full mesh's density of states is within 3% of the converged one. The phonons' own mesh wasn't refined."]}, "run_times": {"this_property": ["r²SCAN single point, 2 runs (9 atoms): 8 s (81 k-points) and 21 s (625 k-points) on 4 vCPUs (Intel Xeon).", "r²SCAN relaxation (9 atoms, 324 k-points, 2 steps): 7 s on 16 vCPUs (Intel Xeon).", "r²SCAN DFPT electron–phonon coupling with its ground state, Boltzmann resistivity and Eliashberg equations (9 atoms, 192 k-points, 24-point q-mesh, 3,000-point fine k- and q-mesh): 14 min on 60 vCPUs (Intel Xeon).", "Together these used 14 vCPU-hours."]}}